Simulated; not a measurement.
{"property": "adsorption energy", "adsorbate": "BuSH", "adsorbate_name": "butanethiol", "adsorbate_formula": "C4H10S", "surface": "bare Cu(111)", "series": ["Adsorption of H2S and the thiols, RSH, on bare Cu(111), changing the group R", "Adsorption of butyl compounds, BuX, on bare Cu(111), changing the head group X", "Adsorption of BuSH on the close-packed faces of bare metals, changing the metal", "Adsorption of BuSH on the metals, nitrides and oxides that meet in selective deposition, changing the surface"], "definition": "The energy of the slab with one adsorbate, less those of the relaxed clean slab and the free adsorbate, so that a negative one means binding. It has no zero-point, thermal or spin–orbit term.", "method": "Plane-wave PAW DFT, with a dipole correction and Gaussian smearing of 0.2 eV, extrapolated to none. r²SCAN+rVV10 relaxed the slabs at a cutoff of 570 eV with a shifted 2×2 mesh, and their energies are single points with a shifted 4×4 mesh. rev-vdW-DF2 and vdW-DF2 each relaxed the lowest structure and its references again, with no search of its own (so a looser form may be lower in it) and with the slab scaled to its own lattice, at 510 eV (570 for vdW-DF2). The free adsorbate is in a box, at Γ with 0.01 eV of smearing, relaxed from a conformer that the learned potential OrbMol chose. The DFT code's cutoffs are the middle of a smooth edge, and its single points have its search for lower electronic states. The slab's runs have no spin.", "slab": "The slab was cut from the bulk crystal, with 4 atomic layers. The lowest 2 are held at the bulk's places. Its cell has 64 Cu, and one adsorbate on one side, which is 1.14 per nm².", "search": "The learned potential PET-MAD with D3 and another learned potential proposed poses from 240 starts and 48 further moves. DFT took a few steps in 10 trials, and went on to relax 4. The search was for the whole molecule, and didn't look for its reactions, whose products may lie much lower. Starts were put in contact, so a barrier may lie between the gas and a structure here.", "known_errors": "Against 16 measured energies of NH₃ and small organic molecules on Cu, Ag, Au and Pt, r²SCAN+rVV10 failed our check. It missed them by 0.22 eV on average (31% of their mean), always binding too strongly, and changes between like cases by 0.22 eV (42%). The other methods' errors in the energies were 11% in rev-vdW-DF2, 34% in vdW-DF2 and 55% in RPBE (4 cases). Against the RPA on its own structures, on Cu, Ru, Mo and TiN, r²SCAN+rVV10 bound molecules more strongly by 0.42 eV on average (44%, in 38 cases), and atoms and radicals by 0.45 eV (12%, in 17). rev-vdW-DF2 did so by 21% and 13%. In 70 random cases, two searches that were at least as thorough as this one differed by over 0.05 eV in five (by up to 1.2 eV, or about 50%), and in a sixth only one of them found a minimum with the molecule whole. So a lower structure is missed in a few per cent or more. In 25 cases, 1.3 to 2 times the area moved the energy by 0.02 eV on average (1%), and 0.19 at most. On ten metallic faces two more held layers moved CO's and O's energies by 0.06 eV on average (2%), and by 0.13 at most.", "adsorption_energy_eV": {"r²SCAN+rVV10": -1.14, "rev-vdW-DF2": -0.93, "vdW-DF2": -0.63}, "agreement": "The 3 functionals agree on the sign. They span 0.51 eV, or 45% of r²SCAN+rVV10's value.", "log10_of_the_desorption_rate_per_s": {"about": "Only an estimate, which takes the binding energy for the barrier. Its prefactor of 1e16 per second is assumed, and could be off by two or three powers of ten. Each 0.1 eV of error in the energy is about another, and r²SCAN+rVV10 mostly binds too strongly, so the true rate is probably higher, and may lie outside the range. A reaction may come first.", "150 °C": {"r²SCAN+rVV10": 2, "range_over_the_functionals": [2, 8]}, "300 °C": {"r²SCAN+rVV10": 6, "range_over_the_functionals": [6, 10]}}, "in_r²SCAN+rVV10": {"geometry": {"about": "A bond here is a distance within 0.4 Å of the sum of two covalent radii, or 0.3 Å with H.", "binding": "Its S is bonded to 1 Cu of the surface.", "bonds_to_the_surface": {"adsorbate S (which had bonds to 1 C and 1 H) to surface Cu": {"ang": [2.33], "bond_index_ICOBI": [0.23]}}, "height_of_its_lowest_S_over_the_outermost_Cu_ang": 2.46, "its_most_changed_bonds_free_and_adsorbed_ang": {"S–C": [[1.82, 1.838]]}, "angles_free_and_adsorbed_deg": {"at its bonded S": [[96.6], [97.2]]}, "largest_move_in_the_slab_but_for_H_ang": {"Cu": 0.14}, "shortest_distance_to_its_periodic_images_ang": 3.35}, "parts_of_the_energy_eV": {"straining_the_slab": 0.06, "straining_the_adsorbate": 0.05, "between_its_periodic_images_without_the_slab": -0.01, "joining_the_two_in_those_shapes": -1.24}, "rVV10's_term_within_the_whole_eV": -0.49, "bader_charges_e": {"net_on_the_adsorbate's_atoms": 0.06, "at_its_closest_bonds_before_and_after": {"adsorbate S (which had bonds to 1 C and 1 H)": [0.0, 0.0], "surface Cu": [-0.03, 0.09]}}, "dipole_of_the_free_adsorbate_debye": 1.87, "work_function_clean_and_covered_eV": [4.93, 3.8], "d_band_centre_of_the_clean_site_from_the_fermi_level_eV": {"Cu": -2.61}, "structure": {"about": "In Å, from the slab's nearest atom, with z along the outward normal.", "cell_ang": [[10.07, 0.0, 0.0], [-5.035, 8.721, 0.0], [0.0, 0.0, 27.0]], "adsorbate": ["C 0.62 -2.41 3.63", "C -0.67 -1.61 3.53", "C -0.42 -0.14 3.26", "C -1.71 0.65 3.17", "S -1.37 2.32 2.48", "H 1.20 -2.32 2.71", "H 1.24 -2.06 4.46", "H 0.42 -3.47 3.79", "H -1.26 -1.72 4.45", "H -1.29 -2.02 2.72", "H 0.24 0.29 4.01", "H 0.12 -0.06 2.30", "H -2.15 0.80 4.16", "H -2.43 0.16 2.52", "H -2.61 2.83 2.64"], "nearest_atoms_of_the_slab": ["Cu 0.00 0.00 0.00", "Cu -1.28 2.19 0.16", "Cu -2.55 -0.01 -0.01", "Cu 1.24 -2.17 0.02", "Cu -1.28 -2.17 0.01", "Cu -3.82 2.19 0.00", "Cu -2.54 4.40 0.00", "Cu 2.51 0.01 0.02", "Cu 1.27 2.19 0.01", "Cu -0.01 4.40 0.01", "Cu -0.02 -4.35 0.02", "Cu -5.05 0.01 0.03", "Cu -3.79 -2.17 0.03", "Cu 3.76 -2.16 0.03", "Cu -2.53 -4.35 0.02"]}}, "as_the_other_functionals_relaxed_it": {"rev-vdW-DF2": {"lattice_longer_by_percent": 1.3, "bond_from_its_S_to_Cu_ang": 2.37}, "vdW-DF2": {"lattice_longer_by_percent": 5.4, "bond_from_its_S_to_Cu_ang": 2.61}}, "orbital_levels_from_the_vacuum_eV": {"about": "An empty level within 1.2 eV of the vacuum is left out.", "r²SCAN+rVV10": {"free_adsorbate": {"highest_filled": -5.72}}}, "runs_below": "They are those on the slab with its adsorbate, and any that ran out of memory. The references' had like inputs, and are left out with their warnings. The first steps were stopped after six on purpose, which the DFT code can call a failure.", "run_times": ["relaxations with a learned potential, and not DFT (79 atoms): 35 s on one shared H100.", "search for poses with the learned potential PET-MAD-S 1.6.0 and D3 (79 atoms): 698 s on 16 vCPUs (Intel Xeon).", "r²SCAN+rVV10 first steps from several poses in the DFT code, 3 runs (79 atoms): 455 to 1,075 s each on 8 vCPUs (AMD EPYC).", "r²SCAN+rVV10 relaxation, 4 runs (79 atoms): 90 to 774 s each on 8 vCPUs (AMD EPYC).", "r²SCAN+rVV10 single point, 2 runs (79 atoms): 250 to 575 s each on 16 vCPUs (AMD EPYC).", "rev-vdW-DF2 relaxation (79 atoms): 500 s on 8 vCPUs (AMD EPYC).", "rev-vdW-DF2 single point (79 atoms): 93 s on 16 vCPUs (AMD EPYC).", "vdW-DF2 relaxation (79 atoms): 606 s on 8 vCPUs (AMD EPYC).", "vdW-DF2 single point (79 atoms): 132 s on 16 vCPUs (AMD EPYC)."]}